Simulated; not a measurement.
{"formula": "Mn3Pd12Au", "space_group": "P4/mmm", "property": "altermagnetism and spin splitting", "method": {"name": "r²SCAN", "program": "dft", "known_error": "Its classing of a given order agreed with a second analysis for all 137 antiferromagnets in our tests, so it is as sure as the calculated order and structure."}, "notes": ["The values leave out spin–orbit coupling.", "The remaining notes are on the crystal's structure and ground state.", "r²SCAN can give a metal moments that are too large, or that the real one lacks, and can choose the wrong order."], "caution": "The crystal's structure or ground state is in some doubt; see the notes after the results.", "values": {"is_altermagnet": false, "largest_spin_moment_within_a_sphere_μB": 4.19}, "structure": {"cell": {"a": 3.913, "c": 15.708}, "sites": [["Mn", "1a", 0, 0, 0], ["Mn", "2g", 0, 0, 0.248], ["Pd", "1c", 0.5, 0.5, 0], ["Pd", "1d", 0.5, 0.5, 0.5], ["Pd", "2h", 0.5, 0.5, 0.2471], ["Pd", "4i", 0, 0.5, 0.1237], ["Pd", "4i", 0, 0.5, 0.3704], ["Au", "1b", 0, 0, 0.5]], "relaxed_in": "r²SCAN", "starting_structure": "a calculated one from the Alexandria database"}, "ground_state": {"method": "r²SCAN", "program": "dft", "energy_above_hull_meV_per_atom": 5, "magnetic_order": "antiferromagnetic", "kind_of_order_is_decided_in_this_method": false}, "notes_on_the_results": {"notes": ["In the calculated order, spins are parallel out to 7.83 Å, and opposed in all of the Mn2–Mn2 pairs at 7.92 Å and in none at 8.72 Å. An element's sites are numbered as they come in the structure. The real crystal's pattern can be another.", "It isn't an altermagnet, since a translation takes one spin's atoms to the other's, which makes the two spins' bands the same at every k-point. None of the orders that were searched is one.", "The remaining notes are on the crystal's structure and ground state.", "The magnetic order is undecided, since the lowest states are too close to rank with confidence."]}}